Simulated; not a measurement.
{"formula": "Co3Pt2Ga8", "space_group": "Cmmm", "property": "Bader charges", "method": {"name": "r²SCAN, with Bader's analysis of the density", "program": "our DFT code", "known_error": "In our tests on over 100 crystals, our DFT code's and VASP's mean charges of an element differed by 0.01 e in the median, and by about 0.3 e at most, in perchlorates, where our DFT code's match a calculation with all the electrons."}, "notes": ["Sites are numbered by element in the order of the structure's list, and are given only where an element's atoms differ by 0.05 e or more.", "A Bader charge is not an oxidation state: in a salt it's usually smaller, and in an alloy it also counts how the atoms share the space.", "Our own script averages the atoms' charges, and gives any maximum of the density on a bond between two like atoms of a non-metal or metalloid to those atoms.", "Electrons between the atoms, as in an electride, count as an atom's unless the density has a maximum there.", "The values leave out spin–orbit coupling.", "The remaining notes are on the crystal's structure and ground state.", "r²SCAN puts the magnetic metals Cr, Fe and Co too low in energy beside many of their compounds, so one that has been made can seem unstable, most of all where that element is among its competing phases."], "caution": "The crystal's structure or ground state is in some doubt; see the notes after the results.", "structure": {"cell": {"a": 8.04, "b": 11.873, "c": 4.055}, "sites": [["Co", "2a", 0, 0, 0], ["Co", "4h", 0.2406, 0, 0.5], ["Pt", "4i", 0, 0.2462, 0], ["Ga", "4j", 0, 0.1212, 0.5], ["Ga", "4j", 0, 0.3889, 0.5], ["Ga", "8p", 0.238, 0.386, 0]], "relaxed_in": "r²SCAN", "starting_structure": "a calculated one from the Alexandria database"}, "values": {"mean_charges_e": {"Co": -0.45, "Pt": -1.24, "Ga": 0.48}, "charges_of_unlike_sites_e": {"Co1": -0.13, "Co2": -0.61}, "mean_basin_volumes_Å3": {"Co": 13.0, "Pt": 22.8, "Ga": 13.6}}, "ground_state": {"method": "r²SCAN", "program": "our DFT code", "energy_above_hull_meV_per_atom": 44, "magnetic_order": "ferrimagnetic", "kind_of_order_is_decided_in_this_method": false}, "notes_on_the_results": {"notes": ["The remaining notes are on the crystal's structure and ground state.", "DFT often gives a metal weak moments that the real one lacks, so this one's may not be real."]}, "run_times": {"this_property": ["Our DFT code, r²SCAN single point with Bader charges (13 atoms, 432 k-points, spin-polarised): 83 s on 16 vCPUs (AMD EPYC)."]}}